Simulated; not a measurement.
{"formula": "Ag2GaAlO4", "space_group": "P-3m1", "property": "refractive index and optical absorption", "method": {"name": "r²SCAN by independent particles, moved to HSE06's gap, without excitons, local fields, phonons or spin–orbit coupling", "program": "dft", "known_error": "In our tests on 54 crystals with direct gaps over 1.2 eV, it missed the refractive index measured below the gap by 3% on average, while Abbe numbers were about a quarter too high, and absorption near the edge was often only half the measured."}, "notes": ["The onsets share the error of HSE06's gap. In our tests on 80 compounds of Cu or Ag, HSE06 missed the measured gap by 0.35 eV on average, and was usually too narrow.", "Coordinates of k are in the reciprocal axes of the conventional cell.", "The remaining notes are on the crystal's structure and ground state.", "r²SCAN puts Cu's and Ag's filled d levels too high, so such a compound's gap is typically 0.8 to 1.5 eV too narrow, and can close."], "caution": "Some of these results are doubtful; see the notes after them.", "values": {"refractive_index_at_long_wavelengths": 2.21, "electronic_permittivity": 4.86, "refractive_index_at_589_nm": 2.29, "refractive_index_at_589_nm_by_polarisation": {"across c": 2.33, "along c": 2.22}, "birefringence_at_long_wavelengths": 0.082, "birefringence_at_589_nm": 0.109, "abbe_number": null, "onset_of_direct_absorption_at_1_per_μm_eV": 4.34, "onset_above_band_gap_eV": 1.92, "onset_of_direct_absorption_at_10_per_μm_eV": 4.43, "direct_absorption_at_589_nm_per_μm": 0, "efficiency_of_an_ideal_solar_cell_0.5_μm_thick_by_direct_absorption_percent": 0.0}, "structure": {"cell": {"a": 2.931, "c": 12.348}, "sites": [["Ag", "2d", "1/3", "2/3", 0.253], ["Ga", "1a", 0, 0, 0], ["Al", "1b", 0, 0, 0.5], ["O", "2d", "1/3", "2/3", 0.0827], ["O", "2d", "1/3", "2/3", 0.4238]], "relaxed_in": "r²SCAN", "starting_structure": "a calculated one from the Open Quantum Materials Database"}, "ground_state": {"method": "r²SCAN", "program": "dft", "energy_above_hull_meV_per_atom": 8, "magnetic_order": "none"}, "notes_on_the_results": {"notes": ["Every transition is moved up by 1.09 eV, which makes the least direct gap 3.79 eV, as in HSE06. The band gap in HSE06 is 2.42 eV, and without phonons nothing is absorbed between the two.", "The transition across r²SCAN's least direct gap, at a point near k = (0.02, 0, 0.06), is weak: its Kane energy 2|p|²/m is 0.02 eV, as a mean over polarisations (0.02 across c and 0.00 along c). The first transition at that point whose mean Kane energy is 1 eV or more lies 0.69 eV higher.", "Direct absorption that is under 1 per μm, but can still matter in a thick piece, begins at the least direct gap of 3.79 eV.", "Some polarisation reaches 1 per μm at 4.30 eV, and at 4.49 eV all of them do, a spread of 0.19 eV. By axis, it is first reached at 4.30 eV across c and 4.49 eV along c.", "Up to 11 eV, the mean ε₂, smoothed, has a peak of 9.5 at 5.4 eV.", "The mean index rises by 0.0678 from 656 to 486 nm, for an Abbe number of 19.1, which doesn't count, since the crystal absorbs at or near those wavelengths.", "Sunlight (AM1.5G) offers 7.2 mA/cm² above the band gap of 2.42 eV, of which a film 500 nm thick on a mirror, with no reflection at its front, absorbs 0.0. With only the radiative loss of a perfect absorber with that gap, a film's efficiency would be 0.0%. That counts only direct absorption. With so indirect a gap a real film also absorbs with a phonon's help, as silicon does, and could be far more efficient."]}, "run_times": {"this_property": ["HSE06 single point with band energies (8 atoms, 225 k-points, bands at 3 k-points): 28 s on 16 vCPUs (AMD EPYC).", "r²SCAN single point with independent-particle optics, 2 runs (8 atoms, 225 k-points): 5 s (1 k-point for the optics, 13 empty bands) and 69 s (22 empty bands) on 4 vCPUs (AMD EPYC).", "Together these used 12 vCPU-minutes."]}}